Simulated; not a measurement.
{"material": "amorphous SrTiO₃", "defect": "Al in place of Ti", "method": "These results are calculated by density functional theory, in the hybrid HSE06 unless a key names another functional. The film is modelled by 6 periodic cells, with no surface, which were chosen from 8 for a low energy and a wide gap. First the learned potential PET-MAD-S 1.6 quenched them from the melt at about 60 K/ps, with springs to keep hot anions from pairing. r²SCAN then aged each by keeping whichever of over 100 local disturbances lowered it, and r²SCAN+rVV10 relaxed it to zero stress. Plain r²SCAN then relaxed its atoms once more. Each site is a random Ti atom of a cell. The film only relaxes about the defect, and isn't melted or annealed with it, so an impurity that was there during growth may be bonded otherwise. Our plane-wave PAW DFT code relaxed each charge at fixed volume and spin, first in r²SCAN (500 eV) from distorted starts and from the neighbouring charges' structures, and then in HSE06 (450 eV) from the best of those, at Γ. Spin–orbit coupling and zero-point motion are left out. Charged cells have Kumagai and Oba's correction, and vertical levels that of Gake et al., both in our own code, with the film's dielectric constants from perturbation theory in r²SCAN, at Γ in one to three of its cells.", "known_error": "In our tests, mostly on vacancies, H and main-group guests in oxides and nitrides, a site's thermodynamic level in HSE06 moved by 0.05 eV in VASP at the same structures (root mean square), by 0.2 in a cell four times as large, and by 0.2 with 60% more starts, which moved a mean of six sites by 0.1. Most hardly moved, and a few by 1 eV or more. Those starts moved HSE06's vertical levels by 0.4 eV, and formation energies in both HSE06 and r²SCAN by 0.2, apart from two sites in Si₃N₄. Where we compared them, HSE06's gaps of such cells lay from about 1.5 eV under measured ones (SiO₂ and AlN) to about 1 over (Nb₂O₅), so whether a level near an edge is in a real film's gap isn't settled.", "check_against_measurements": "In HSE06, eleven vertical levels in amorphous oxides were 0.9 eV from measured absorption, photoemission and detrapping energies (root mean square), which misses our bar of 0.6, though an absorption also has the attraction that these leave out. The error in a change was 1.2 eV, against 2.1 for predicting none. HSE06's thermodynamic levels in two silicate glasses failed against redox potentials in melts: under 80% of pairs were in order, and changes were worse than predicting none. A melt compensates each charge and these cells don't, and the errors follow the defect's charge, by about 1 eV for each unit.", "definitions": "A level is the Fermi level at which two relaxed charges are equal in energy, whatever barrier lies between them. A vertical level keeps the atoms of its first charge, and has no attraction between electron and hole. Each method's edges are its own highest filled and lowest empty levels of the same cell with nothing added. They can be tail states, and they and the film's own traps can lie on the miscoordinated atoms that a fast quench leaves. U is the level at which a charge gains an electron less that at which it loses one. It is given only at sites where every carrier is on or beside the defect, and the spin on the Al changes in both steps with no bond between anions made or broken, so its mean needn't be the difference of the mean levels. A carrier counts as spread if under about half of it lies in a sphere of 15 atoms' volume. So small a cell can't hold a shallow, hydrogen-like state. A state with no unpaired electron is spin-restricted. Each method has its own state of each charge, which is the lowest that it found, except that one with a spread carrier has to be 0.7 eV lower to count, and one with a carrier trapped elsewhere 0.5 eV. Charges that weren't tried can be lower, as the film itself can trap further carriers. A bond is any contact within 0.45 Å of the covalent radii's sum that no third atom bridges at over 80°. Formation energies have the Fermi level at the method's own valence edge, and exchange atoms with fcc Al and ω-Ti. They leave out what the glass itself gained, where undoing the defect shows a gain. If the Al held all the change, its formal valence would be the charge plus 4. An atom's spin or share is that in its Voronoi cell.", "charges_tried": ["0", "−1"], "site": "2 of 6", "place_angstrom": [8.18, 6.44, 8.71], "bonds_of_the_Ti_that_was_there_in_r2scan": "O at 1.81, O at 1.87, O at 1.89, O at 2.06, O at 2.08, O at 2.38 Å", "the_host_cells_atoms_by_number_of_bonds_in_r2scan": {"O": {"3": 7, "4": 38, "5": 17, "6": 1}, "Sr": {"6": 3, "7": 11, "8": 7}, "Ti": {"5": 13, "6": 8}}, "structure_before_relaxing_made_from_the_r2scan_host": {"lattice_angstrom": [[11.534, 0.091, -0.098], [0.096, 11.229, 0.126], [-0.103, 0.135, 11.488]], "positions_angstrom": {"O1": [8.38, 7.95, 10.13], "O2": [4.61, 2.37, 6.83], "O3": [7.2, 2.28, 3.67], "O4": [6.76, 10.89, 2.74], "O5": [7.69, 5.24, 9.97], "O6": [11.36, -0.36, 6.58], "O7": [10.7, 9.31, 10.95], "O8": [5.67, 4.85, 3.62], "O9": [4.94, 5.02, 6.46], "O10": [11.54, 4.86, 2.62], "O11": [4.14, 9.87, 1.78], "O12": [8.51, 5.2, 7.33], "O13": [3.15, 4.48, 2.19], "O14": [4.56, 5.57, 9.33], "O15": [10.23, 6.51, 8.68], "O16": [1.41, 1.75, 7.36], "O17": [5.02, 7.64, 6.05], "O18": [3.76, 7.0, 0.78], "O19": [5.46, 4.65, 0.82], "O20": [0.33, 8.1, 3.6], "O21": [6.53, 7.17, 8.21], "O22": [9.81, 6.85, 0.97], "O23": [11.4, 7.83, 6.53], "O24": [1.62, 9.09, 1.48], "O25": [8.96, 10.91, 8.82], "O26": [3.19, 9.41, 5.49], "O27": [11.47, 4.99, 6.57], "O28": [7.62, 8.98, 4.73], "O29": [4.01, 6.8, 3.72], "O30": [1.6, 4.91, 4.54], "O31": [1.08, 2.58, 1.64], "O32": [8.16, 2.4, 9.45], "O33": [10.43, 3.26, 4.6], "O34": [7.47, 1.26, 6.22], "O35": [4.3, 1.91, 1.58], "O36": [8.81, 4.68, 2.22], "O37": [8.95, 0.12, 3.73], "O38": [-1.6, 1.86, 7.68], "O39": [2.69, 11.01, 11.24], "O40": [9.75, 9.31, 2.16], "O41": [7.08, 6.46, 5.16], "O42": [8.62, 1.1, 1.15], "O43": [3.93, 11.09, 7.53], "O44": [9.85, 6.05, 4.87], "O45": [2.6, 3.55, 10.88], "O46": [1.91, 8.58, 10.61], "O47": [6.22, 7.1, 2.01], "O48": [0.29, 2.51, 9.98], "O49": [0.62, 5.16, 0.01], "O50": [7.99, 9.84, 0.37], "O51": [10.23, 3.5, 0.21], "O52": [2.38, 2.31, 4.07], "O53": [5.19, 2.52, 10.67], "O54": [3.86, 8.23, 8.31], "O55": [6.14, 9.72, 6.91], "O56": [5.38, 0.42, 4.87], "O57": [0.51, 10.89, 3.69], "O58": [8.76, 8.02, 7.04], "O59": [0.46, 11.06, 9.52], "O60": [2.68, 6.05, 7.46], "O61": [5.0, 9.24, 10.86], "O62": [0.21, 11.08, 0.99], "O63": [6.3, 0.81, 8.45], "Sr64": [5.18, 9.21, 3.76], "Sr65": [6.05, 3.64, 8.62], "Sr66": [1.92, 0.25, 5.49], "Sr67": [8.41, 7.09, 3.1], "Sr68": [1.54, 6.69, 1.9], "Sr69": [2.83, 1.34, 9.32], "Sr70": [2.33, 0.44, 1.95], "Sr71": [2.2, 6.3, 9.93], "Sr72": [10.47, 1.81, 2.69], "Sr73": [7.65, 3.33, 0.41], "Sr74": [10.14, 9.52, 5.13], "Sr75": [10.64, 9.05, 8.55], "Sr76": [5.95, 6.85, 10.92], "Sr77": [9.91, 0.92, 10.69], "Sr78": [8.11, 4.1, 5.07], "Sr79": [2.45, 3.83, 6.55], "Sr80": [1.92, 7.34, 5.42], "Sr81": [4.8, 2.63, 3.85], "Sr82": [10.02, 4.0, 8.96], "Sr83": [5.58, 0.08, 0.41], "Sr84": [6.84, 9.65, 9.26], "Ti85": [10.31, 6.44, 6.81], "Ti86": [1.03, 10.15, 11.15], "Ti87": [4.27, 9.33, 6.96], "Ti88": [4.43, 6.47, 7.77], "Ti89": [-0.35, 4.73, 4.76], "Ti90": [0.15, 9.56, 2.52], "Ti91": [4.87, 5.97, 2.19], "Ti92": [7.12, 8.12, 6.22], "Ti93": [3.61, 8.89, 0.33], "Ti94": [4.18, 3.4, 11.87], "Ti95": [9.34, 8.48, 0.13], "Ti96": [5.41, 0.78, 6.79], "Ti97": [11.46, 0.96, 7.76], "Ti98": [0.76, 3.48, 11.42], "Ti99": [7.25, 0.69, 4.36], "Ti100": [10.25, 5.04, 1.25], "Ti101": [8.2, 1.19, 8.06], "Ti102": [8.43, 10.74, 2.06], "Ti103": [5.31, 6.03, 5.0], "Ti104": [1.8, 3.7, 3.04], "Al105": [8.18, 6.44, 8.71]}}, "gap_in_hse06_ev": 5.0, "gap_in_r2scan_ev": 3.65, "levels": [{"charges": "0/−1", "above_valence_edge_in_hse06_ev": 1.43, "below_conduction_edge_in_hse06_ev": 3.58, "above_valence_edge_in_r2scan_ev": 0.72, "notes_on_hse06": ["Here the spin changes on the atoms beside the Al, and hardly on the Al itself."]}], "vertical_levels": [{"from_charge": "0", "to_charge": "−1", "above_valence_edge_in_hse06_ev": 3.29, "below_conduction_edge_in_hse06_ev": 1.71}, {"from_charge": "−1", "to_charge": "0", "above_valence_edge_in_hse06_ev": -0.02, "below_conduction_edge_in_hse06_ev": 5.02, "notes_on_hse06": ["Here it lies within the valence band."]}], "states_in_hse06": [{"charge": "0", "unpaired_electrons": 1, "carriers": "on or beside the defect", "lowest_of_the_charges_tried_at_fermi_levels": "below 1.43 eV", "formation_energy_in_r2scan_ev": 3.25, "bonds_of_the_added_Al": "O at 1.78, O at 1.81, O at 1.88, O at 1.90, O at 1.94 Å", "atoms_with_most_spin": [{"atom": "O12", "spin": 0.63, "from_the_added_atom_angstrom": 1.9, "bonds": "Al at 1.94, Ti at 2.11, Sr at 2.54, Sr at 2.91 Å"}, {"atom": "O15", "spin": 0.38, "from_the_added_atom_angstrom": 1.9, "bonds": "Al at 1.88, Ti at 1.94, Sr at 2.46, Sr at 2.74 Å"}], "other_minima": [{"uncorrected_energy_over_this_in_hse06_ev": 0.11, "unpaired_electrons": 1}, {"uncorrected_energy_over_this_in_hse06_ev": 0.39, "unpaired_electrons": 1}], "unpaired_electrons_tried_in_either_method": [1], "starts": {"HSE06": 4, "r²SCAN": 9}, "largest_force_ev_per_angstrom": 0.037, "relaxed_positions_of_atoms_that_moved_over_0.15_angstrom": {"O12": [8.59, 5.39, 7.36], "O15": [9.98, 6.43, 8.62], "O58": [8.85, 8.16, 6.87], "Sr78": [8.1, 4.15, 4.77], "Al105": [8.12, 6.5, 8.87]}}, {"charge": "−1", "unpaired_electrons": 0, "lowest_of_the_charges_tried_at_fermi_levels": "above 1.43 eV", "formation_energy_in_r2scan_ev": 3.97, "correction_included_in_hse06_ev": 0.18, "bonds_of_the_added_Al": "O at 1.80, O at 1.83, O at 1.85, O at 1.94, O at 2.06 Å", "unpaired_electrons_tried_in_either_method": [0], "starts": {"HSE06": 2, "r²SCAN": 8}, "largest_force_ev_per_angstrom": 0.012, "relaxed_positions_of_atoms_that_moved_over_0.15_angstrom": {"O12": [8.7, 5.38, 7.42], "O14": [4.34, 5.56, 9.33], "O15": [10.8, 6.53, 8.68], "O18": [3.82, 7.09, 0.94], "O21": [6.35, 7.14, 8.25], "O23": [11.28, 7.92, 6.44], "O28": [7.71, 8.98, 4.88], "O45": [2.6, 3.24, 10.95], "O49": [0.71, 5.1, -0.11], "O58": [8.62, 7.96, 7.32], "O60": [2.69, 6.09, 7.26], "Sr68": [1.52, 6.69, 1.67], "Sr71": [1.68, 6.47, 9.47], "Sr82": [9.88, 4.12, 9.12], "Al105": [7.99, 6.54, 8.68]}}]}